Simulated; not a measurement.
{"formula": "YCuO2", "space_group": "P6_3/mmc", "property": "shifts of the vibrations at Γ with pressure", "method": {"name": "harmonic modes at Γ, from force constants by perturbation theory in r²SCAN, in cells with 2% less and more volume, with the shape and atoms relaxed", "program": "The DFT code, with our own scripts for the modes and their slopes", "known_error": "In our tests on 14 insulators without moments, half of 62 measured slopes, all under 10 cm⁻¹ per GPa, were met within 0.4, and nine in ten within 1.1."}, "notes": ["A Grüneisen parameter is −d ln ν/d ln V, and a slope is that times the frequency over the bulk modulus, both at zero pressure and 0 K.", "Under 50 cm⁻¹ neither a Grüneisen parameter nor a slope counts as a value, since a small error in the forces can change them much.", "In our tests, two codes' Grüneisen parameters differed by up to 0.15 for lines above 170 cm⁻¹, and mostly by up to 0.4 for those from 90 to 150, and none under 90 was compared. For a line near 90 cm⁻¹ that pressure softens fast, they were −5.9 and −4.4.", "Polar modes are taken at their transverse frequencies.", "The remaining notes are on the crystal's structure and ground state.", "r²SCAN binds monovalent Cu in oxides too weakly against divalent Cu and the metal, by about 0.1 eV for each Cu atom in our test against measurement. So it makes Cu₂O unstable against CuO and Cu, though the real one is stable.", "r²SCAN puts Cu's and Ag's filled d levels too high, so such a compound's gap is typically 0.8 to 1.5 eV too narrow, and can close."], "values": {"highest_mode_slope_cm-1_per_GPa": 6.7, "highest_mode_gruneisen_parameter": 1.13, "least_gruneisen_parameter_of_modes_from_50_cm-1": -0.5, "modes": [{"frequency_cm-1": 38, "symmetry": "E2u", "allowed_in": "neither Raman nor infrared", "gruneisen_parameter": null, "slope_cm-1_per_GPa": null, "kinetic_energy_and_motion": "Y 75%, O 25%"}, {"frequency_cm-1": 110, "symmetry": "E2g", "allowed_in": "Raman", "gruneisen_parameter": -0.5, "slope_cm-1_per_GPa": -0.4, "kinetic_energy_and_motion": "Cu 99%; shifts CuO₂ groups"}, {"frequency_cm-1": 128, "symmetry": "E1u", "allowed_in": "infrared", "gruneisen_parameter": 0.0, "slope_cm-1_per_GPa": 0.0, "kinetic_energy_and_motion": "Cu 63%, Y 35%"}, {"frequency_cm-1": 192, "symmetry": "B2u", "allowed_in": "neither Raman nor infrared", "gruneisen_parameter": 1.1, "slope_cm-1_per_GPa": 1.7, "kinetic_energy_and_motion": "Y 95%"}, {"frequency_cm-1": 215, "symmetry": "B1g", "allowed_in": "neither Raman nor infrared", "gruneisen_parameter": 1.11, "slope_cm-1_per_GPa": 1.9, "kinetic_energy_and_motion": "Cu 83%, O 17%; shifts CuO₂ groups"}, {"frequency_cm-1": 250, "symmetry": "A2u", "allowed_in": "infrared", "gruneisen_parameter": 1.08, "slope_cm-1_per_GPa": 2.2, "kinetic_energy_and_motion": "Y 51%, Cu 39%"}, {"frequency_cm-1": 299, "symmetry": "E2u", "allowed_in": "neither Raman nor infrared", "gruneisen_parameter": 2.45, "slope_cm-1_per_GPa": 5.9, "kinetic_energy_and_motion": "O 75%, Y 25%; turns CuO₂ groups"}, {"frequency_cm-1": 329, "symmetry": "E1u", "allowed_in": "infrared", "gruneisen_parameter": 1.89, "slope_cm-1_per_GPa": 5.0, "kinetic_energy_and_motion": "O 81%, Y 17%; bends CuO₂ groups"}, {"frequency_cm-1": 372, "symmetry": "E1g", "allowed_in": "Raman", "gruneisen_parameter": 1.45, "slope_cm-1_per_GPa": 4.3, "kinetic_energy_and_motion": "O 100%; turns CuO₂ groups"}, {"frequency_cm-1": 394, "symmetry": "E2g", "allowed_in": "Raman", "gruneisen_parameter": 1.27, "slope_cm-1_per_GPa": 4.0, "kinetic_energy_and_motion": "O 99%; bends CuO₂ groups"}, {"frequency_cm-1": 621, "symmetry": "A2u", "allowed_in": "infrared", "gruneisen_parameter": 1.4, "slope_cm-1_per_GPa": 7.0, "kinetic_energy_and_motion": "O 73%, Cu 26%; stretches Cu–O antisymmetrically"}, {"frequency_cm-1": 675, "symmetry": "B2u", "allowed_in": "neither Raman nor infrared", "gruneisen_parameter": 1.1, "slope_cm-1_per_GPa": 6.0, "kinetic_energy_and_motion": "O 95%; stretches Cu–O symmetrically"}, {"frequency_cm-1": 680, "symmetry": "A1g", "allowed_in": "Raman", "gruneisen_parameter": 1.12, "slope_cm-1_per_GPa": 6.1, "kinetic_energy_and_motion": "O 100%; stretches Cu–O symmetrically"}, {"frequency_cm-1": 733, "symmetry": "B1g", "allowed_in": "neither Raman nor infrared", "gruneisen_parameter": 1.13, "slope_cm-1_per_GPa": 6.7, "kinetic_energy_and_motion": "O 83%, Cu 17%; stretches Cu–O antisymmetrically"}], "bulk_modulus_GPa": 124, "percent_change_of_axes_for_1_percent_of_volume": {"a": 0.42, "c": 0.16}}, "structure": {"cell": {"a": 3.533, "c": 11.329}, "sites": [["Y", "2a", 0, 0, 0], ["Cu", "2c", "1/3", "2/3", 0.25], ["O", "4f", "1/3", "2/3", 0.0904]], "relaxed_in": "r²SCAN", "starting_structure": "a calculated one from the Materials Project"}, "ground_state": {"method": "r²SCAN", "program": "dft", "energy_above_hull_meV_per_atom": 20, "magnetic_order": "none"}, "notes_on_the_results": {"notes": ["A separate calculation of its harmonic spectrum, by frozen waves, found no imaginary mode at its own wavevectors."]}, "run_times": {"this_property": ["r²SCAN relaxation in a fixed cell, 5 runs (8 atoms, 484 k-points): from 10 s (1 step) to 18 s (3 steps) on 4 vCPUs (AMD EPYC), summing to 72 s.", "r²SCAN DFPT Γ-point phonons with their ground state, 3 runs (8 atoms, 98 k-points): 29 to 30 s each on 4 vCPUs (AMD EPYC), summing to 89 s.", "Together these used 11 vCPU-minutes."]}}